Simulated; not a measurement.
{"formula": "SrLaAuSe3", "space_group": "Pnma", "property": "Mössbauer parameters", "of": {"nucleus": "197Au"}, "method": {"name": "r²SCAN+rVV10", "program": "dft", "known_error": "Those of linear gold(I) were 11 to 38% too small, and those of square-planar gold(III) up to 1.9 mm/s off, most of all where the measured one is near zero."}, "notes": ["Spin–orbit coupling is left out, which can move the gradients at and beside Au. In our tests it moved some heavy elements' by next to nothing, and Bi's in Bi₂Se₃ by over half.", "Where the asymmetry is near 1, the signs and Vzz's axis say little.", "The remaining notes are on the crystal's structure and ground state.", "The gap in r²SCAN+rVV10 is typically 20 to 30% too narrow, by our tests."], "structure": {"cell": {"a": 11.043, "b": 4.231, "c": 13.797}, "sites": [["Sr", "4c", 0.2259, 0.25, 0.0049], ["La", "4c", 0.4855, 0.25, 0.2426], ["Au", "4c", 0.2596, 0.25, 0.7207], ["Se", "4c", 0.0836, 0.25, 0.5972], ["Se", "4c", 0.2389, 0.25, 0.3404], ["Se", "4c", 0.4509, 0.25, 0.6076]], "relaxed_in": "r²SCAN+rVV10", "starting_structure": "a calculated one from the Open Quantum Materials Database"}, "values": {"sites": {"Au": {"isomer_shift_mm_per_s": null, "quadrupole_splitting_mm_per_s": -1.07, "Vzz_1e21_V_per_m2": -9.11, "asymmetry": 0.84, "Vzz_axis": "at 19° to its shortest bond (to Se)"}}}, "ground_state": {"method": "r²SCAN+rVV10", "program": "dft", "energy_above_hull_meV_per_atom": 68, "magnetic_order": "none"}, "notes_on_the_results": {"notes": ["The parameters are for atoms at rest. Velocities are for the γ ray of 77.3 keV. The splitting has the sign of eQVzz, for the ground level's tabulated quadrupole moment Q of +547 mb (Stone, IAEA, INDC(NDS)-0833, 2021).", "At Au the isomer shift comes out as −0.88 mm/s.", "By Löwdin's projections in the DFT code, Au's d orbitals hold 9.71 electrons, and dxy + dx²−y² − (dxz + dyz)/2 − dz² is +0.02, with z along the axis of Vzz. These counts move charge from anions to cations, so they compare only between sites with like neighbours, and to about 0.03 electron. A positive imbalance makes Vzz more positive, but uneven p orbitals, which aren't counted, often outweigh it.", "The isomer shift is against a source in Pt, from the density at the nucleus by a straight line that is fitted to the measured shifts of 12 sites. It misses those by nearly a fifth of their range, so the shift isn't given as a value."]}, "run_times": {"this_property": ["r²SCAN+rVV10 single point with electric field gradients (24 atoms, 72 k-points): 67 s on 4 vCPUs (Intel Xeon).", "r²SCAN+rVV10 single point (24 atoms, 72 k-points): 60 s on 16 vCPUs (Intel Xeon).", "Together these used 20 vCPU-minutes."]}}